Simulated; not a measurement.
{"formula": "Ge2TeS2", "space_group": "Cc", "property": "Seebeck coefficient against doping and temperature", "of": {"carriers": "electrons"}, "method": {"name": "Boltzmann equation at a constant relaxation time, on HSE06's bands with spin–orbit coupling, as our own script fitted them to its levels and r²SCAN's", "program": "The DFT code and BoltzTraP2 26.3.1", "known_error": "In our only tests with gaps over 1 eV in r²SCAN, on three oxides and TiCoSb, whose gaps reach 2.2 eV, it fell short of all 14 measured coefficients, typically by a third."}, "notes": ["BoltzTraP2 interpolated the bands from 531 k-points that symmetry leaves distinct, and misses further points near the edges by about 1 meV.", "Each mass is that of one parabolic band with as many electrons and the same conductivity or Seebeck coefficient.", "The values without an axis are for grains of all orientations side by side. In so low a symmetry the axes are the conductivity's principal ones, which are found anew at each doping and temperature.", "While one sign of carrier conducts, the coefficient depends on how the relaxation time changes with energy, and not on its length. The second set of values has scattering in proportion to the density of states, which in doped crystals missed measurements by more, nearly always falling short, and sometimes had the wrong sign.", "The highest power factor is sought among the dopings of 10¹⁷ to 10²¹ per cm³ that give the coefficient the carriers' own sign, and leave the Fermi level within 0.5 eV of the gap.", "Doping only moves the Fermi level in the static crystal's bands, which is crude at 10²¹ per cm³. Phonon drag and polarons are left out, and whether the crystal can be so doped or so heated isn't calculated.", "The remaining notes are on the crystal's structure and ground state.", "The gap in r²SCAN+rVV10 is typically 20 to 30% too narrow, by our tests."], "caution": "Some of these results are doubtful; see the notes after them.", "values": {"net_doping_per_cm3": [1e+18, 1e+19, 1e+20, 1e+21], "seebeck_coefficient_microvolt_per_K": {"300 K": [-568, -373, -198, -63], "600 K": [-677, -479, -285, -111], "900 K": [-724, -526, -329, -140]}, "seebeck_coefficient_with_scattering_by_density_of_states_microvolt_per_K": {"300 K": [-472, -278, -116, -35], "600 K": [-597, -400, -214, -78], "900 K": [-666, -468, -275, -112]}, "seebeck_coefficient_by_axis_microvolt_per_K": {"best conducting": {"300 K": [-573, -377, -202, -60], "600 K": [-676, -478, -284, -105], "900 K": [-719, -521, -324, -133]}, "second": {"300 K": [-569, -374, -195, -60], "600 K": [-672, -475, -281, -109], "900 K": [-724, -525, -329, -144]}, "third": {"300 K": [-545, -350, -180, -90], "600 K": [-690, -492, -303, -143], "900 K": [-748, -550, -354, -163]}}, "conductivity_over_relaxation_time_1e18_per_ohm_m_s": {"300 K": [0.026, 0.26, 2.5, 22], "600 K": [0.023, 0.23, 2.3, 20], "900 K": [0.021, 0.21, 2.0, 18]}, "conductivity_over_relaxation_time_by_axis_1e18_per_ohm_m_s": {"best conducting": {"300 K": [0.049, 0.49, 4.8, 43], "600 K": [0.044, 0.44, 4.4, 38], "900 K": [0.039, 0.39, 3.9, 34]}, "second": {"300 K": [0.02, 0.2, 1.9, 15], "600 K": [0.017, 0.17, 1.7, 14], "900 K": [0.015, 0.15, 1.5, 13]}, "third": {"300 K": [0.0098, 0.097, 0.85, 7.0], "600 K": [0.0081, 0.081, 0.79, 7.8], "900 K": [0.008, 0.08, 0.8, 7.9]}}, "undoped_seebeck_coefficient_microvolt_per_K": {"900 K": 26}, "undoped_seebeck_coefficient_with_scattering_by_density_of_states_microvolt_per_K": {"900 K": 229}, "undoped_seebeck_coefficient_by_axis_microvolt_per_K": {"best conducting": {"900 K": -109}, "second": {"900 K": 356}, "third": {"900 K": -271}}, "undoped_conductivity_over_relaxation_time_1e18_per_ohm_m_s": {"900 K": 0.00012}, "undoped_conductivity_over_relaxation_time_by_axis_1e18_per_ohm_m_s": {"best conducting": {"900 K": 0.0002}, "second": {"900 K": 0.00011}, "third": {"900 K": 3.7e-05}}, "undoped_carriers_of_each_sign_per_cm3": {"900 K": 2700000000000000.0}, "fermi_level_above_the_conduction_band_bottom_eV": {"300 K": [-0.1, -0.04, 0.04, 0.17], "600 K": [-0.27, -0.15, -0.02, 0.15], "900 K": [-0.46, -0.28, -0.1, 0.13]}, "conductivity_mass_in_electron_masses": {"300 K": [1.1, 1.1, 1.1, 1.3], "600 K": [1.2, 1.2, 1.2, 1.4], "900 K": [1.4, 1.4, 1.4, 1.5]}, "seebeck_mass_in_electron_masses": {"300 K": [1.8, 1.8, 2.0, 2.2], "600 K": [2.1, 2.1, 2.1, 2.0], "900 K": [2.0, 2.0, 2.0, 1.9]}, "highest_power_factor_over_relaxation_time_1e10_W_per_m_K2_s": {"300 K": 12, "600 K": 28, "900 K": 38}, "doping_at_that_power_factor_per_cm3": {"300 K": 3e+20, "600 K": 5e+20, "900 K": 7e+20}, "seebeck_coefficient_at_that_power_factor_microvolt_per_K": {"300 K": -124, "600 K": -157, "900 K": -174}, "gap_of_these_bands_eV": 1.81}, "structure": {"cell": {"a": 9.668, "b": 14.206, "c": 6.706, "beta": 135.03}, "sites": [["Ge", "4a", 0, 0.0596, 0], ["Ge", "4a", 0.229, 0.2313, 0.1463], ["Te", "4a", 0.3291, 0.4151, -0.0218], ["S", "4a", 0.3203, 0.0742, 0.2941], ["S", "4a", 0.4578, 0.2965, 0.6099]], "relaxed_in": "r²SCAN+rVV10", "starting_structure": "a calculated one from the Alexandria database"}, "ground_state": {"method": "r²SCAN+rVV10", "program": "dft", "energy_above_hull_meV_per_atom": 159, "magnetic_order": "none"}, "notes_on_the_results": {"notes": ["The bands are r²SCAN's, corrected by a fit to HSE06's own levels at 38 k-points. Near the edges the fit misses a point that is left out of it by about 3 meV, on average.", "The bands have a gap of 1.81 eV, against a gap of 1.38 eV in r²SCAN with spin–orbit coupling.", "Within 0.3 eV of their bottom, the conduction bands have minima at a point near k = (0.2, 0, −0.52) (2 valleys, in one spin–orbit branch) and at a point near k = (0.25, 0.25, −0.53) (4 valleys, in one spin–orbit branch, 0.07 eV higher). Here k is in the reciprocal axes of the conventional cell. Valleys with a barrier of under 15 meV between them count as one. Where the coupling parts the spins, a valley that is named for a point may lie beside it.", "The undoped values hang on the gap, and the coefficient above all on the assumption that electrons and holes have the same relaxation time. At 900 K they hold only for a perfect crystal, since a real one's defects can outnumber so few carriers. At 900 K the coefficient can be tens of μV/K off, since the sums count no state over 18 kT from the Fermi level. At 300 and 600 K the gap is too wide for the sums to give them."]}, "run_times": {"this_property": ["r²SCAN single point, 2 runs (10 atoms): 11 s (32 k-points) and 24 s (128 k-points) on 4 vCPUs (AMD EPYC).", "r²SCAN single point with band energies (10 atoms, 32 k-points, bands at 65 k-points): 6 s on 16 vCPUs (AMD EPYC).", "r²SCAN single point with band energies, 3 runs (10 atoms, 32 k-points): from 15 s (bands at 15 k-points) to 25 s (bands at 51 k-points) on 4 vCPUs (AMD EPYC), summing to 58 s.", "r²SCAN+SOC single point with band energies, 10 runs (10 atoms, 32 k-points): from 14 s (bands at 8 k-points) to 58 s (bands at 90 k-points) on 16 vCPUs, summing to 5.8 min.", "Gaussian-process model of a hybrid's correction to the bands, 3 runs: 4 to 5 s each on 4 vCPUs (AMD EPYC), summing to 13 s.", "HSE06+SOC single point with band energies, 2 runs (10 atoms, 16 k-points, light settings): 3.0 min (bands at 12 k-points) and 3.4 min (bands at 18 k-points) on 16 vCPUs (AMD EPYC).", "BoltzTraP2, band interpolation and Boltzmann transport (10 atoms, 16 bands, 531 irreducible k-points): 8 s on 4 vCPUs (AMD EPYC).", "BoltzTraP2, band interpolation and search for valleys (10 atoms, 16 bands, 531 irreducible k-points): 5 s on 4 vCPUs (AMD EPYC).", "Together these used 3.4 vCPU-hours."]}}